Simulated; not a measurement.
{"formula": "Rh4Ga3Si", "space_group": "I4/mmm", "property": "Bader charges", "method": {"name": "r²SCAN, with Bader's analysis of the density", "program": "our DFT code", "known_error": "In our tests on over 100 crystals, our DFT code's and VASP's mean charges of an element differed by 0.01 e in the median, and by about 0.3 e at most, in perchlorates, where our DFT code's match a calculation with all the electrons."}, "notes": ["Sites are numbered by element in the order of the structure's list, and are given only where an element's atoms differ by 0.05 e or more.", "A Bader charge is not an oxidation state: in a salt it's usually smaller, and in an alloy it also counts how the atoms share the space.", "Our own script averages the atoms' charges, and gives any maximum of the density on a bond between two like atoms of a non-metal or metalloid to those atoms.", "Electrons between the atoms, as in an electride, count as an atom's unless the density has a maximum there."], "values": {"mean_charges_e": {"Rh": -0.68, "Ga": 0.65, "Si": 0.75}, "charges_of_unlike_sites_e": {"Ga1": 0.77, "Ga2": 0.6}, "mean_basin_volumes_Å3": {"Rh": 16.0, "Ga": 10.9, "Si": 10.4}}, "structure": {"cell": {"a": 4.076, "c": 12.895}, "sites": [["Rh", "8g", 0, 0.5, 0.1181], ["Ga", "2a", 0, 0, 0], ["Ga", "4e", 0, 0, 0.2485], ["Si", "2b", 0, 0, 0.5]], "relaxed_in": "r²SCAN", "starting_structure": "a calculated one from the Alexandria database"}, "ground_state": {"method": "r²SCAN", "program": "our DFT code", "energy_above_hull_meV_per_atom": 63, "magnetic_order": "none"}, "run_times": {"this_property": ["Our DFT code, r²SCAN single point with Bader charges (8 atoms, 800 k-points): 36 s on 4 vCPUs (Intel Xeon)."]}}